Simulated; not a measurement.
{"material": "amorphous SiO₂/largely crystalline HfO₂ with an oxide layer of 50% Tl and 50% Y", "family": "dipole layers between amorphous silica and largely crystalline hafnia", "design": {"dopant": "Y", "codopant": "Tl", "share": 50}, "added_cations_1e14_per_cm2": {"Tl": 3.63, "Y": 3.63}, "method": "Learned potentials made this structure. NEP89 quenched the two films, and PET-MAD relaxed them, and then, with every mass set to 25 u, melted the middle of the stack at 5000 K, held it at 3200 K for 4.5 ps, cooled it to 1400 K in 9 ps and then to 100 K, and relaxed it. r²SCAN at 500 eV (PAW, Γ point, dipole correction) then relaxed it for up to 12 steps, towards 0.12 eV/Å. Atoms tagged 0 stayed where the potentials put them, and those tagged 2 moved as one body. The undoped stacks' and crystalline oxides' values were calculated beforehand in the DFT code, with the same PAW files. A threshold shift is the vacuum step of a blank, which is the same stack with a layer of HfO₂, less this stack's.", "check_against_measurements": "This method missed its check: for six elements, differences between mean shifts were 0.32 V off, where 0.25 was allowed and predicting no change gives 0.44. That supports a large change's direction, and not its size. The other quantities are unchecked. No measured shift was compared for Tl. Measured with Y alone, in other stacks: −0.14 V for 0.1 nm of its oxide, and −0.22 V for 0.7 nm (Zheng et al., IEEE Transactions on Electron Devices, 2022).", "limits": "There is no silicon channel, gate metal or fixed charge, and the layer was put at the interface by hand. The potentials have no explicit long-range electrostatics. PET-MAD's energies favour large dipoles more than r²SCAN's do, so it probably exaggerates differences between layers. The slab's free faces can set its gap. The melt's height is fixed by an assumed volume for each oxide, which the added thickness mostly repeats.", "note": "This is one small glass. Its step scatters from glass to glass by 0.6 to 1.2 V, depending on the layer, so only the mean of many is a prediction. A state's shares are as the DFT code divides it among the atoms, and another division would give other shares.", "zero_of_the_shifts": "The blank only adds HfO₂ to HfO₂, which should shift nothing, yet its vacuum step lies 0.26 ± 0.05 V from that of the stack with no layer, for an unknown cause. So the zero of these shifts is unsure by about that much, and those from the blank were mostly more negative than the measured ones.", "threshold_shift_of_all_cells_V": {"mean": -0.823, "standard_error": 0.08, "cells": 124, "mean_from_the_stack_with_no_layer": -0.56}, "r2SCAN": {"vacuum_step_hafnia_less_silica_eV": -1.836, "slab_gap_eV": 3.083, "highest_filled_state_shares": {"O": 0.63, "Si": 0.03, "Hf": 0.0, "Tl": 0.33, "Y": 0.01}, "lowest_empty_state_shares": {"O": 0.4, "Si": 0.0, "Hf": 0.6, "Tl": 0.0, "Y": 0.0}, "threshold_shift_V": 0.497, "largest_force_left_eV_per_angstrom": 0.055, "dopants": {"Tl": {"effective_coordination_number": 5.09, "oxygen_bond_angstrom": 2.708, "share_of_its_oxygens_on_Si": 0.95, "share_of_its_oxygens_on_Hf": 0.0}, "Y": {"effective_coordination_number": 4.89, "oxygen_bond_angstrom": 2.219, "share_of_its_oxygens_on_Si": 0.53, "share_of_its_oxygens_on_Hf": 0.47}}, "Si_O_Si_bridges": 40, "oxygens_on_one_Si": 16, "O_O_bonds": 0}, "structure_from_the_learned_potentials": {"cell_angstrom": [10.5, 10.5, 29.0], "elements": "O Si O O O O Si O O O Si O O O Si O O Si O Si O Si O O O Si O Si Si O Si Si O O O O Si O O O O O Si O O O O O Si Si Si Si O O O O O O O O Si O O Si Si Si O O Si O Si O Hf O O O Hf Hf Hf O O O Hf Hf O O O Hf Hf O O Hf O O O O Hf O O Hf Hf Hf O O O O O O Hf O Hf O O O O O Hf O Hf Hf O Hf O Hf O O O O O O Hf O Hf O O O O O Hf Hf O O O O O O Tl O O O O Tl Y Y O O Y Y Tl Tl", "tags": "1010111101100101101110101000101111011100001000010010101001000001011011002222222111221221121211111221122211222111212121212121212122112212121112111111111111111111", "positions_angstrom": [[9.756, 2.269, 16.759], [9.276, 6.598, 8.728], [1.296, 10.2, 10.343], [2.996, 5.014, 5.011], [9.308, 6.186, 12.71], [10.332, 8.643, 14.468], [0.877, 7.919, 15.551], [6.87, 9.423, 9.769], [1.563, 6.036, 6.742], [8.609, 6.273, 10.158], [0.01, 0.461, 11.038], [9.256, 2.443, 7.295], [2.486, 1.594, 8.735], [9.048, 0.345, 15.164], [8.118, 1.306, 7.184], [6.861, 1.0, 11.236], [4.742, 3.948, 12.368], [5.619, 5.34, 8.282], [3.646, 0.741, 10.987], [2.71, 0.335, 9.774], [10.136, 4.411, 10.91], [3.418, 9.474, 7.265], [3.256, 5.914, 11.626], [8.483, 7.932, 8.21], [7.475, 4.436, 11.798], [4.455, 5.193, 5.714], [5.246, 6.572, 5.351], [1.819, 4.564, 6.078], [8.662, 1.1, 16.627], [4.248, 5.209, 7.372], [6.142, 4.837, 12.666], [0.759, 3.443, 10.256], [5.173, 9.541, 13.249], [2.194, 7.476, 14.713], [0.328, 7.123, 8.674], [4.347, 7.909, 10.485], [10.332, 10.3, 14.235], [2.261, 3.729, 10.878], [0.644, 3.569, 8.583], [4.739, 2.2, 7.428], [10.146, 8.079, 6.3], [4.772, 8.794, 6.689], [5.982, 5.868, 15.427], [6.522, 4.073, 7.763], [7.016, 1.912, 6.15], [3.622, 9.763, 8.868], [6.17, 6.789, 7.81], [5.73, 6.365, 12.208], [5.922, 2.996, 6.672], [5.887, 7.631, 6.436], [7.6, 0.313, 9.954], [8.675, 8.676, 6.784], [10.189, 0.032, 12.604], [8.685, 10.321, 6.833], [0.365, 2.011, 10.872], [0.257, 4.085, 5.975], [2.465, 3.141, 6.6], [6.479, 4.83, 14.246], [2.119, 8.528, 7.118], [7.323, 1.287, 8.599], [10.026, 3.853, 7.429], [3.101, 0.407, 6.532], [5.366, 3.873, 5.412], [4.64, 6.473, 10.96], [0.922, 7.451, 7.181], [8.882, 5.303, 11.468], [9.216, 0.137, 10.151], [9.201, 5.213, 7.829], [3.084, 4.38, 12.16], [5.246, 5.42, 9.84], [3.167, 1.871, 7.28], [7.318, 8.254, 5.946], [9.843, 2.432, 22.459], [8.488, 9.436, 23.92], [3.237, 5.932, 23.93], [8.488, 5.931, 23.921], [9.856, 5.931, 22.453], [7.186, 4.179, 23.559], [9.856, 9.433, 22.451], [9.954, 4.307, 18.36], [1.267, 0.412, 14.64], [6.447, 0.393, 19.314], [1.941, 7.681, 23.56], [7.193, 7.682, 23.551], [1.91, 5.85, 20.046], [8.429, 0.696, 21.97], [6.038, 2.434, 23.988], [0.872, 2.795, 17.826], [8.323, 7.52, 19.842], [3.18, 4.174, 21.979], [2.321, 4.31, 13.545], [1.933, 0.684, 23.567], [4.337, 5.868, 15.416], [1.654, 9.601, 20.136], [4.431, 5.962, 20.335], [4.232, 7.456, 18.234], [2.343, 0.432, 16.307], [0.785, 2.432, 23.989], [5.708, 4.18, 22.175], [5.63, 2.194, 18.511], [3.166, 4.242, 19.778], [4.603, 5.932, 22.457], [0.46, 4.179, 22.177], [6.048, 5.937, 23.979], [3.959, 9.755, 16.144], [9.626, 2.336, 20.325], [3.192, 7.684, 21.975], [5.707, 0.686, 22.175], [4.591, 2.433, 22.466], [1.912, 2.63, 19.663], [2.861, 0.754, 19.86], [2.172, 2.468, 16.342], [6.049, 9.43, 23.981], [7.08, 1.475, 16.867], [5.718, 7.684, 22.163], [4.025, 0.908, 18.151], [7.186, 0.685, 23.558], [7.275, 5.662, 19.762], [4.603, 9.434, 22.459], [0.321, 9.369, 18.602], [3.229, 2.435, 23.948], [3.021, 7.691, 19.885], [8.43, 4.173, 21.971], [8.667, 4.15, 19.871], [0.796, 5.936, 23.984], [0.564, 6.499, 16.322], [3.237, 9.435, 23.931], [4.417, 2.35, 20.311], [0.459, 0.686, 22.176], [3.178, 0.696, 21.98], [5.684, 6.053, 18.571], [1.976, 4.631, 17.813], [1.935, 4.179, 23.566], [8.48, 2.434, 23.939], [1.025, 9.21, 16.591], [0.47, 7.683, 22.166], [9.066, 0.149, 17.983], [8.443, 7.684, 21.966], [8.292, 0.81, 19.83], [0.543, 6.058, 18.492], [1.354, 0.687, 18.144], [0.795, 9.429, 23.982], [1.614, 7.786, 18.496], [9.317, 9.468, 20.253], [6.529, 5.449, 16.879], [7.296, 2.759, 19.442], [7.845, 8.175, 13.116], [6.332, 7.412, 15.093], [9.727, 5.978, 20.327], [4.754, 4.096, 18.442], [6.732, 7.938, 18.765], [0.915, 7.444, 11.953], [5.248, 9.432, 18.104], [2.35, 5.13, 15.518], [9.61, 7.654, 18.351], [4.213, 9.452, 20.179], [4.335, 8.222, 14.621], [5.219, 9.726, 11.116], [6.27, 1.203, 13.784], [5.269, 2.583, 10.14]]}, "structure_after_r2SCAN": {"cell_angstrom": [10.5, 10.5, 29.0], "elements": "O Si O O O O Si O O O Si O O O Si O O Si O Si O Si O O O Si O Si Si O Si Si O O O O Si O O O O O Si O O O O O Si Si Si Si O O O O O O O O Si O O Si Si Si O O Si O Si O Hf O O O Hf Hf Hf O O O Hf Hf O O O Hf Hf O O Hf O O O O Hf O O Hf Hf Hf O O O O O O Hf O Hf O O O O O Hf O Hf Hf O Hf O Hf O O O O O O Hf O Hf O O O O O Hf Hf O O O O O O Tl O O O O Tl Y Y O O Y Y Tl Tl", "tags": "1010111101100101101110101000101111011100001000010010101001000001011011002222222111221221121211111221122211222111212121212121212122112212121112111111111111111111", "positions_angstrom": [[10.294, 2.184, 16.563], [9.276, 6.598, 8.728], [1.276, 10.15, 10.191], [2.996, 5.014, 5.011], [9.298, 6.085, 12.714], [10.71, 8.531, 14.303], [1.312, 7.817, 15.332], [6.756, 9.402, 9.566], [1.563, 6.036, 6.742], [8.655, 6.272, 10.168], [-0.01, 0.364, 10.904], [9.256, 2.443, 7.295], [2.486, 1.594, 8.735], [9.455, 0.244, 15.021], [8.118, 1.306, 7.184], [6.89, 0.88, 11.187], [4.824, 3.81, 12.296], [5.619, 5.34, 8.282], [3.591, 0.682, 11.013], [2.699, 0.328, 9.755], [10.219, 4.398, 10.916], [3.418, 9.474, 7.265], [3.243, 5.702, 11.576], [8.483, 7.932, 8.21], [7.505, 4.363, 11.614], [4.455, 5.193, 5.714], [5.246, 6.572, 5.351], [1.819, 4.564, 6.078], [9.179, 1.04, 16.452], [4.248, 5.209, 7.372], [6.213, 4.719, 12.55], [0.756, 3.365, 10.227], [5.427, 9.435, 13.085], [2.581, 7.364, 14.436], [0.328, 7.123, 8.674], [4.209, 7.814, 10.576], [10.686, 10.186, 14.062], [2.272, 3.512, 10.852], [0.644, 3.569, 8.583], [4.739, 2.2, 7.428], [10.146, 8.079, 6.3], [4.772, 8.794, 6.689], [6.365, 5.742, 15.261], [6.522, 4.073, 7.763], [7.016, 1.912, 6.15], [3.622, 9.763, 8.868], [6.17, 6.789, 7.81], [5.703, 6.257, 12.216], [5.922, 2.996, 6.672], [5.887, 7.631, 6.436], [7.579, 0.217, 9.875], [8.675, 8.676, 6.784], [10.347, -0.067, 12.478], [8.685, 10.321, 6.833], [0.213, 1.937, 10.726], [0.257, 4.085, 5.975], [2.465, 3.141, 6.6], [6.705, 4.653, 14.08], [2.119, 8.528, 7.118], [7.323, 1.287, 8.599], [10.026, 3.853, 7.429], [3.101, 0.407, 6.532], [5.366, 3.873, 5.412], [4.598, 6.375, 10.981], [0.922, 7.451, 7.181], [8.922, 5.247, 11.435], [9.176, -0.065, 10.093], [9.201, 5.213, 7.829], [3.147, 4.16, 12.093], [5.254, 5.39, 9.836], [3.167, 1.871, 7.28], [7.318, 8.254, 5.946], [10.459, 2.377, 22.212], [9.104, 9.38, 23.673], [3.854, 5.876, 23.682], [9.104, 5.876, 23.674], [10.472, 5.875, 22.205], [7.803, 4.124, 23.311], [10.472, 9.378, 22.204], [10.511, 4.251, 18.119], [1.64, 0.305, 14.384], [7.024, 0.335, 19.101], [2.557, 7.626, 23.312], [7.809, 7.627, 23.304], [2.512, 5.804, 19.831], [9.046, 0.64, 21.722], [6.654, 2.379, 23.74], [1.405, 2.704, 17.656], [8.898, 7.469, 19.6], [3.796, 4.119, 21.731], [2.454, 4.037, 13.5], [2.55, 0.628, 23.319], [4.724, 5.747, 15.348], [2.27, 9.531, 19.899], [5.033, 5.909, 20.094], [4.813, 7.421, 17.991], [2.786, 0.362, 16.009], [1.402, 2.377, 23.742], [6.325, 4.124, 21.927], [6.221, 2.145, 18.272], [3.745, 4.177, 19.537], [5.22, 5.877, 22.21], [1.076, 4.124, 21.929], [6.664, 5.882, 23.732], [4.402, 9.696, 15.92], [10.238, 2.28, 20.061], [3.808, 7.629, 21.728], [6.324, 0.631, 21.928], [5.208, 2.378, 22.219], [2.507, 2.546, 19.454], [3.479, 0.692, 19.618], [2.658, 2.398, 16.128], [6.665, 9.375, 23.734], [7.609, 1.446, 16.705], [6.335, 7.628, 21.916], [4.63, 0.865, 17.925], [7.803, 0.63, 23.311], [7.873, 5.609, 19.501], [5.219, 9.378, 22.212], [0.901, 9.304, 18.386], [3.846, 2.38, 23.7], [3.61, 7.649, 19.637], [9.047, 4.118, 21.723], [9.241, 4.087, 19.629], [1.413, 5.88, 23.736], [1.043, 6.413, 16.146], [3.853, 9.38, 23.684], [5.011, 2.295, 20.088], [1.076, 0.631, 21.928], [3.795, 0.64, 21.733], [6.258, 6.014, 18.346], [2.521, 4.534, 17.644], [2.551, 4.124, 23.318], [9.096, 2.379, 23.691], [1.52, 9.115, 16.352], [1.086, 7.627, 21.919], [9.607, 0.078, 17.78], [9.059, 7.629, 21.718], [8.86, 0.757, 19.611], [1.108, 6.0, 18.301], [1.922, 0.604, 17.907], [1.412, 9.374, 23.735], [2.186, 7.721, 18.262], [9.926, 9.41, 20.028], [7.055, 5.348, 16.656], [7.877, 2.692, 19.25], [8.116, 8.169, 12.973], [6.701, 7.285, 14.903], [10.32, 5.92, 20.09], [5.33, 4.041, 18.226], [7.306, 7.893, 18.541], [1.046, 7.326, 11.732], [5.832, 9.394, 17.84], [2.752, 4.974, 15.373], [10.176, 7.6, 18.13], [4.826, 9.396, 19.939], [4.698, 8.076, 14.454], [5.175, 9.655, 10.992], [6.559, 1.038, 13.66], [5.332, 2.504, 10.082]]}, "run_times": ["melt and quench of 2 cells with the learned potential PET-MAD, 64 runs (160 atoms): 2,143 to 5,660 s each on 4 vCPUs (AMD EPYC, Intel Xeon).", "r²SCAN relaxation, 124 runs (160 atoms): 97 to 1,588 s each on 16 vCPUs (AMD EPYC, Intel Xeon).", "HSE06 single point, 4 runs (160 atoms): 531 to 1,010 s each on 16 vCPUs (AMD EPYC, Intel Xeon)."]}